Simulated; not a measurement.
{"formula": "Sc5CdZn4", "space_group": "P4/mmm", "property": "electric field gradients and quadrupole couplings", "method": {"name": "r²SCAN", "program": "dft", "known_error": "In our tests on 74 crystals, 83 quadrupole couplings of various elements lay typically 10% from the measured ones, and within 25% four times in five, though small ones can be far off."}, "notes": ["The gradients are for atoms at rest. Vzz is the tensor's principal value of largest size. A coupling is the size of eQVzz/h, for the isotope's tabulated quadrupole moment Q (Stone, IAEA, INDC(NDS)-0833, 2021). A site's number counts its element's sites in the structure's order."], "caution": "Some of these results are doubtful; see the notes after them.", "structure": {"cell": {"a": 3.348, "c": 17.059}, "sites": [["Sc", "1a", 0, 0, 0], ["Sc", "2g", 0, 0, 0.1944], ["Sc", "2g", 0, 0, 0.3871], ["Cd", "1d", 0.5, 0.5, 0.5], ["Zn", "2h", 0.5, 0.5, 0.0976], ["Zn", "2h", 0.5, 0.5, 0.2905]], "relaxed_in": "r²SCAN", "starting_structure": "a calculated one from the Alexandria database"}, "values": {"sites": {"Sc1": {"Vzz_1e21_V_per_m2": -0.03}, "Sc2": {"Vzz_1e21_V_per_m2": 0.21, "asymmetry": 0.0, "Vzz_axis": "along c", "isotope": "45Sc", "quadrupole_coupling_size_MHz": 1.13, "highest_NQR_line_MHz": 0.243}, "Sc3": {"Vzz_1e21_V_per_m2": 0.1, "asymmetry": 0.0, "Vzz_axis": "along c", "isotope": "45Sc", "quadrupole_coupling_size_MHz": 0.508, "highest_NQR_line_MHz": 0.109}, "Cd": {"Vzz_1e21_V_per_m2": -2.42, "asymmetry": 0.0}, "Zn1": {"Vzz_1e21_V_per_m2": -0.07, "asymmetry": 0.0, "isotope": "67Zn", "quadrupole_coupling_size_MHz": 0.22, "highest_NQR_line_MHz": 0.066}, "Zn2": {"Vzz_1e21_V_per_m2": 0.47, "asymmetry": 0.0, "isotope": "67Zn", "quadrupole_coupling_size_MHz": 1.4, "highest_NQR_line_MHz": 0.42}}}, "ground_state": {"method": "r²SCAN", "program": "dft", "energy_above_hull_meV_per_atom": 1, "magnetic_order": "none"}, "notes_on_the_results": {"notes": ["At Sc3, a coarser mesh of k-points changes the gradient by 10%.", "At Cd, Zn1 and Zn2, a coarser mesh of k-points may change the gradient by up to a quarter, or by 0.04 × 10²¹ V/m² where it is small.", "At Sc1 the asymmetry comes out as 0.00, with Vzz along c, and 45Sc's coupling and highest NQR line as 0.153 and 0.033 MHz. Only Vzz is given as a value, and it shows only that the gradient is near zero, since in a metal so small a one may be mostly the k-mesh's noise."]}, "run_times": {"this_property": ["r²SCAN single point with electric field gradients (10 atoms, 2,028 k-points): 9 s on 16 vCPUs (AMD EPYC).", "r²SCAN single point with electric field gradients (10 atoms, 968 k-points): 19 s on 4 vCPUs (AMD EPYC).", "Together these used 3.7 vCPU-minutes."]}}